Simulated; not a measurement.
{"material": "amorphous SiO₂/largely crystalline HfO₂ with an oxide layer of 50% Bi and 50% La", "family": "dipole layers between amorphous silica and largely crystalline hafnia", "design": {"dopant": "La", "codopant": "Bi", "share": 50}, "added_cations_1e14_per_cm2": {"Bi": 3.63, "La": 3.63}, "method": "Learned potentials made this structure. NEP89 quenched the two films, and PET-MAD relaxed them, and then, with every mass set to 25 u, melted the middle of the stack at 5000 K, held it at 3200 K for 4.5 ps, cooled it to 1400 K in 9 ps and then to 100 K, and relaxed it. r²SCAN at 500 eV (PAW, Γ point, dipole correction) then relaxed it for up to 12 steps, towards 0.12 eV/Å. Atoms tagged 0 stayed where the potentials put them, and those tagged 2 moved as one body. The undoped stacks' and crystalline oxides' values were calculated beforehand in the DFT code, with the same PAW files. A threshold shift is the vacuum step of a blank, which is the same stack with a layer of HfO₂, less this stack's.", "check_against_measurements": "This method missed its check: for six elements, differences between mean shifts were 0.32 V off, where 0.25 was allowed and predicting no change gives 0.44. That supports a large change's direction, and not its size. The other quantities are unchecked. No measured shift was compared for Bi.", "limits": "There is no silicon channel, gate metal or fixed charge, and the layer was put at the interface by hand. The potentials have no explicit long-range electrostatics. PET-MAD's energies favour large dipoles more than r²SCAN's do, so it probably exaggerates differences between layers. The slab's free faces can set its gap. The melt's height is fixed by an assumed volume for each oxide, which the added thickness mostly repeats.", "note": "This is one small glass. Its step scatters from glass to glass by 0.6 to 1.2 V, depending on the layer, so only the mean of many is a prediction. A state's shares are as the DFT code divides it among the atoms, and another division would give other shares.", "zero_of_the_shifts": "The blank only adds HfO₂ to HfO₂, which should shift nothing, yet its vacuum step lies 0.26 ± 0.05 V from that of the stack with no layer, for an unknown cause. So the zero of these shifts is unsure by about that much, and those from the blank were mostly more negative than the measured ones.", "threshold_shift_of_all_cells_V": {"mean": -0.727, "standard_error": 0.077, "cells": 128, "mean_from_the_stack_with_no_layer": -0.463}, "r2SCAN": {"vacuum_step_hafnia_less_silica_eV": -1.145, "slab_gap_eV": 4.066, "highest_filled_state_shares": {"O": 0.95, "Si": 0.0, "Hf": 0.04, "Bi": 0.0, "La": 0.0}, "lowest_empty_state_shares": {"O": 0.42, "Si": 0.01, "Hf": 0.05, "Bi": 0.48, "La": 0.04}, "threshold_shift_V": 0.411, "largest_force_left_eV_per_angstrom": 0.086, "dopants": {"Bi": {"effective_coordination_number": 2.94, "oxygen_bond_angstrom": 2.094, "share_of_its_oxygens_on_Si": 0.33, "share_of_its_oxygens_on_Hf": 0.42}, "La": {"effective_coordination_number": 5.57, "oxygen_bond_angstrom": 2.441, "share_of_its_oxygens_on_Si": 0.45, "share_of_its_oxygens_on_Hf": 0.55}}, "Si_O_Si_bridges": 41, "oxygens_on_one_Si": 14, "O_O_bonds": 0}, "structure_from_the_learned_potentials": {"cell_angstrom": [10.5, 10.5, 30.0], "elements": "O O Si O O O O O O O Si O O O Si Si O O Si Si O O Si Si O O Si O Si Si O Si Si Si Si Si O Si Si O Si O Si O O O O O Si O O O O O O Si O O O O O O O Si O O Si O O O O O O Hf Hf Hf O O O Hf O O O O O Hf O O O Hf Hf Hf O O O Hf O O O O O Hf O O O O O O O Hf O O O O Hf O Hf O O Hf Hf O O O Hf O O O O O Hf O Hf Hf Hf Hf O Hf O O O Hf O Hf O Bi O O O La O O O O O Bi O La La Bi Bi La O O", "tags": "10100010110100101111011010000011100011111111101011110000100000100001011122112221211122111112122221211212212122121111121221112222222111121112222111111111111111111111", "positions_angstrom": [[8.783, 9.099, 10.136], [10.096, 2.97, 6.252], [3.287, 0.358, 12.375], [10.276, 7.886, 8.375], [8.275, 9.634, 7.732], [0.673, 5.413, 7.494], [7.65, 3.236, 10.202], [6.567, 9.819, 5.587], [1.235, 6.166, 9.887], [9.412, 1.323, 10.314], [7.968, 6.648, 6.601], [6.076, 5.785, 13.24], [10.433, 0.871, 7.796], [6.603, 4.826, 8.593], [6.745, 6.893, 12.189], [10.237, 1.318, 6.242], [5.226, 3.214, 13.702], [0.974, 1.852, 16.69], [9.314, 3.787, 12.981], [2.291, 5.48, 10.939], [8.426, 7.992, 5.745], [3.664, 1.497, 11.197], [6.127, 4.219, 12.814], [3.906, 7.888, 8.151], [3.464, 6.602, 11.163], [9.047, 0.356, 5.617], [1.273, 0.52, 8.628], [5.052, 3.951, 6.771], [8.095, 9.594, 6.119], [8.754, 8.41, 8.684], [5.615, 4.16, 11.251], [4.091, 8.096, 11.138], [3.205, 2.479, 9.973], [2.573, 0.771, 6.088], [4.541, 2.48, 7.222], [5.128, 10.182, 6.252], [9.914, 9.016, 19.024], [0.542, 3.237, 17.502], [9.859, 10.269, 10.653], [7.944, 7.644, 12.923], [6.779, 4.592, 10.173], [5.588, 7.95, 11.764], [2.282, 0.937, 16.235], [2.873, 4.013, 10.43], [10.105, 2.599, 13.739], [2.347, 10.496, 7.523], [7.656, 3.612, 12.985], [4.578, 6.407, 8.002], [9.224, 2.932, 10.09], [1.63, 5.213, 12.355], [7.318, 5.983, 10.906], [9.837, 3.714, 11.393], [7.896, 7.128, 8.17], [5.435, 1.147, 6.934], [3.135, 2.264, 6.426], [9.962, 4.317, 7.214], [9.986, 9.911, 12.19], [4.354, 2.448, 8.829], [2.32, 7.533, 7.912], [6.473, 6.124, 6.244], [8.878, 5.3, 6.491], [1.109, 0.936, 5.407], [4.189, 8.537, 9.589], [0.96, 6.769, 8.388], [9.624, 3.639, 8.661], [4.681, 8.892, 7.137], [5.628, 5.337, 7.394], [1.844, 1.878, 9.317], [3.78, 10.468, 5.328], [1.929, 0.917, 13.02], [1.731, 4.264, 17.923], [0.778, 10.052, 9.827], [5.769, 5.707, 22.661], [7.024, 2.205, 24.243], [6.146, 2.202, 20.509], [0.702, 9.206, 20.523], [8.492, 5.709, 22.848], [5.77, 2.206, 22.661], [5.732, 0.456, 24.618], [3.384, 7.623, 19.162], [5.73, 7.462, 24.617], [1.926, 0.402, 20.959], [10.214, 2.616, 18.83], [4.363, 5.756, 19.154], [0.477, 3.958, 24.609], [9.608, 7.458, 23.136], [8.723, 10.182, 16.2], [9.866, 7.429, 21.028], [8.861, 7.241, 17.092], [3.348, 0.373, 19.481], [8.538, 4.081, 19.364], [7.026, 9.204, 24.243], [2.13, 9.3, 19.044], [3.244, 2.208, 22.857], [5.772, 9.202, 22.659], [9.606, 3.957, 23.135], [0.478, 0.457, 24.61], [7.449, 2.496, 18.823], [8.494, 9.206, 22.849], [7.145, 0.406, 20.427], [7.323, 5.667, 18.967], [4.356, 7.46, 23.147], [9.955, 0.553, 20.839], [8.173, 7.456, 24.666], [2.918, 3.958, 24.669], [4.681, 0.476, 21.024], [5.73, 3.96, 24.618], [10.438, 7.908, 14.519], [8.171, 3.958, 24.661], [1.769, 9.206, 24.242], [2.3, 2.093, 19.196], [0.476, 7.457, 24.61], [1.873, 7.25, 20.435], [9.948, 5.728, 19.026], [5.926, 5.737, 20.526], [1.738, 10.136, 15.559], [0.822, 2.156, 20.611], [0.52, 5.702, 22.653], [4.533, 0.331, 13.423], [1.77, 5.705, 24.241], [7.025, 5.708, 24.242], [4.645, 3.867, 20.915], [4.804, 2.111, 18.912], [7.155, 7.497, 20.685], [9.607, 0.458, 23.137], [3.242, 9.21, 22.857], [2.918, 0.458, 24.672], [3.242, 5.709, 22.855], [0.517, 2.205, 22.655], [8.173, 0.456, 24.664], [4.358, 0.458, 23.148], [9.846, 3.922, 21.01], [8.638, 7.399, 19.222], [4.748, 2.095, 16.802], [6.056, 9.2, 20.502], [4.358, 3.96, 23.146], [2.721, 6.946, 17.337], [3.409, 3.861, 19.196], [4.62, 7.498, 20.991], [0.519, 9.203, 22.655], [8.49, 2.207, 22.849], [1.771, 2.207, 24.241], [2.916, 7.458, 24.67], [0.665, 5.668, 20.623], [9.656, 5.223, 13.66], [10.032, 7.13, 12.667], [9.936, 4.084, 16.718], [4.673, 9.216, 19.031], [3.242, 9.291, 11.842], [10.392, 10.447, 14.356], [6.214, 1.357, 15.771], [3.214, 2.051, 15.44], [4.353, 4.006, 17.174], [7.29, 8.922, 18.497], [3.443, 0.593, 17.349], [6.294, 1.312, 13.709], [1.935, 4.116, 20.635], [0.334, 6.207, 16.278], [8.706, 0.485, 18.566], [7.482, 8.561, 16.339], [3.909, 5.78, 16.053], [1.928, 3.294, 13.617], [7.165, 3.991, 20.864], [2.226, 5.046, 15.169]]}, "structure_after_r2SCAN": {"cell_angstrom": [10.5, 10.5, 30.0], "elements": "O O Si O O O O O O O Si O O O Si Si O O Si Si O O Si Si O O Si O Si Si O Si Si Si Si Si O Si Si O Si O Si O O O O O Si O O O O O O Si O O O O O O O Si O O Si O O O O O O Hf Hf Hf O O O Hf O O O O O Hf O O O Hf Hf Hf O O O Hf O O O O O Hf O O O O O O O Hf O O O O Hf O Hf O O Hf Hf O O O Hf O O O O O Hf O Hf Hf Hf Hf O Hf O O O Hf O Hf O Bi O O O La O O O O O Bi O La La Bi Bi La O O", "tags": "10100010110100101111011010000011100011111111101011110000100000100001011122112221211122111112122221211212212122121111121221112222222111121112222111111111111111111111", "positions_angstrom": [[8.773, 9.098, 10.132], [10.096, 2.97, 6.252], [3.27, 0.392, 12.36], [10.276, 7.886, 8.375], [8.275, 9.634, 7.732], [0.673, 5.413, 7.494], [7.624, 3.22, 10.184], [6.567, 9.819, 5.587], [1.212, 6.173, 9.886], [9.384, 1.313, 10.278], [7.968, 6.648, 6.601], [5.998, 5.776, 13.214], [10.433, 0.871, 7.796], [6.603, 4.826, 8.593], [6.704, 6.881, 12.188], [10.237, 1.318, 6.242], [5.181, 3.211, 13.69], [0.977, 1.862, 16.663], [9.251, 3.746, 12.967], [2.281, 5.487, 10.92], [8.426, 7.992, 5.745], [3.66, 1.526, 11.189], [6.065, 4.213, 12.788], [3.906, 7.888, 8.151], [3.43, 6.63, 11.16], [9.047, 0.356, 5.617], [1.273, 0.52, 8.628], [5.052, 3.951, 6.771], [8.095, 9.594, 6.119], [8.754, 8.41, 8.684], [5.575, 4.143, 11.22], [4.068, 8.118, 11.134], [3.198, 2.497, 9.963], [2.573, 0.771, 6.088], [4.541, 2.48, 7.222], [5.128, 10.182, 6.252], [9.928, 9.082, 18.963], [0.556, 3.269, 17.445], [9.846, 10.272, 10.639], [7.909, 7.596, 12.948], [6.76, 4.58, 10.17], [5.564, 7.957, 11.764], [2.294, 0.957, 16.2], [2.871, 4.043, 10.372], [9.994, 2.532, 13.725], [2.347, 10.496, 7.523], [7.597, 3.614, 12.957], [4.578, 6.407, 8.002], [9.198, 2.921, 10.074], [1.612, 5.192, 12.325], [7.287, 5.97, 10.911], [9.796, 3.688, 11.39], [7.896, 7.128, 8.17], [5.435, 1.147, 6.934], [3.135, 2.264, 6.426], [9.962, 4.317, 7.214], [9.95, 9.934, 12.18], [4.354, 2.448, 8.829], [2.32, 7.533, 7.912], [6.473, 6.124, 6.244], [8.878, 5.3, 6.491], [1.109, 0.936, 5.407], [4.187, 8.546, 9.582], [0.96, 6.769, 8.388], [9.624, 3.639, 8.661], [4.681, 8.892, 7.137], [5.628, 5.337, 7.394], [1.84, 1.881, 9.314], [3.78, 10.468, 5.328], [1.911, 0.956, 12.996], [1.742, 4.3, 17.854], [0.772, 10.052, 9.826], [5.795, 5.784, 22.606], [7.049, 2.282, 24.188], [6.163, 2.273, 20.448], [0.712, 9.286, 20.467], [8.518, 5.786, 22.793], [5.795, 2.282, 22.606], [5.757, 0.533, 24.562], [3.396, 7.694, 19.127], [5.756, 7.538, 24.562], [1.948, 0.479, 20.917], [10.232, 2.682, 18.784], [4.385, 5.828, 19.1], [0.503, 4.034, 24.554], [9.634, 7.534, 23.081], [8.698, 10.204, 16.131], [9.878, 7.502, 20.97], [8.802, 7.293, 17.044], [3.365, 0.445, 19.438], [8.548, 4.153, 19.318], [7.052, 9.28, 24.188], [2.144, 9.372, 19.007], [3.27, 2.285, 22.802], [5.798, 9.279, 22.604], [9.632, 4.034, 23.08], [0.503, 0.533, 24.555], [7.466, 2.574, 18.776], [8.519, 9.283, 22.794], [7.164, 0.48, 20.36], [7.333, 5.736, 18.926], [4.382, 7.537, 23.092], [9.977, 0.625, 20.771], [8.199, 7.532, 24.611], [2.944, 4.034, 24.614], [4.709, 0.557, 20.971], [5.756, 4.036, 24.563], [10.433, 7.87, 14.485], [8.197, 4.034, 24.606], [1.794, 9.283, 24.188], [2.324, 2.167, 19.16], [0.502, 7.534, 24.555], [1.886, 7.32, 20.387], [9.964, 5.806, 18.953], [5.942, 5.81, 20.474], [1.766, 10.146, 15.531], [0.848, 2.232, 20.557], [0.546, 5.778, 22.598], [4.515, 0.339, 13.409], [1.796, 5.782, 24.186], [7.051, 5.784, 24.187], [4.662, 3.939, 20.858], [4.819, 2.189, 18.849], [7.172, 7.568, 20.643], [9.633, 0.535, 23.082], [3.267, 9.286, 22.802], [2.943, 0.535, 24.617], [3.268, 5.786, 22.8], [0.542, 2.282, 22.6], [8.199, 0.533, 24.609], [4.384, 0.535, 23.093], [9.864, 4.008, 20.955], [8.642, 7.475, 19.17], [4.736, 2.172, 16.744], [6.076, 9.275, 20.444], [4.384, 4.036, 23.091], [2.722, 7.008, 17.314], [3.429, 3.935, 19.136], [4.637, 7.571, 20.938], [0.544, 9.279, 22.6], [8.516, 2.283, 22.794], [1.796, 2.284, 24.186], [2.942, 7.534, 24.615], [0.673, 5.747, 20.567], [9.644, 5.167, 13.639], [9.99, 7.073, 12.655], [9.962, 4.101, 16.629], [4.685, 9.283, 18.98], [3.221, 9.324, 11.823], [10.386, 10.424, 14.344], [6.202, 1.375, 15.759], [3.195, 2.091, 15.4], [4.36, 4.085, 17.1], [7.286, 9.002, 18.465], [3.456, 0.648, 17.312], [6.274, 1.323, 13.693], [1.951, 4.208, 20.562], [0.327, 6.255, 16.294], [8.72, 0.557, 18.498], [7.418, 8.619, 16.314], [3.905, 5.871, 15.998], [1.813, 3.329, 13.661], [7.185, 4.064, 20.822], [2.224, 5.136, 15.127]]}, "run_times": ["melt and quench of 2 cells with the learned potential PET-MAD, 64 runs (164 atoms): 2,328 to 7,603 s each on 4 vCPUs (AMD EPYC, Intel Xeon).", "r²SCAN relaxation, 128 runs (164 atoms): 131 to 1,027 s each on 16 vCPUs (AMD EPYC, Intel Xeon).", "HSE06 single point, 4 runs (164 atoms): 417 to 1,067 s each on 16 vCPUs (AMD EPYC, Intel Xeon)."]}